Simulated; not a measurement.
{"formula": "Cs2RbMgI5", "space_group": "Immm", "property": "refractive index and optical absorption", "method": {"name": "r²SCAN+rVV10 by independent particles, moved to HSE06's gap, without excitons, local fields, phonons or spin–orbit coupling", "program": "dft", "known_error": "In our tests on 54 crystals with direct gaps over 1.2 eV, it missed the refractive index measured below the gap by 3% on average, while Abbe numbers were about a quarter too high, and absorption near the edge was often only half the measured."}, "notes": ["If p, d or f levels of I form a band edge, spin–orbit coupling mixes them, which can brighten a weak or forbidden transition, though not one that parity forbids, and can shrink the spread between polarisations.", "The onsets rest on HSE06's gap, which is too narrow in such halides, and leave out excitons, which lower a real edge and so take back part of that error. In our tests on five, that gap lay from 1.5 eV under the measured edge of absorption to 0.3 above it.", "The remaining notes are on the crystal's structure and ground state.", "The gap of a halide in r²SCAN+rVV10 is typically 25 to 35% too narrow, by our tests.", "With spin–orbit coupling a gap in r²SCAN+rVV10 is usually too narrow, so it needn't be nearer the real one than the gap without."], "caution": "Some of these results are doubtful; see the notes after them.", "values": {"refractive_index_at_long_wavelengths": 1.81, "electronic_permittivity": 3.27, "refractive_index_at_589_nm": 1.86, "refractive_index_at_589_nm_by_polarisation": {"along a": 1.86, "along b": 1.85, "along c": 1.87}, "birefringence_at_long_wavelengths": 0.016, "birefringence_at_589_nm": 0.017, "abbe_number": 24, "onset_of_direct_absorption_at_1_per_μm_eV": 4.24, "onset_above_band_gap_eV": 0.2, "onset_of_direct_absorption_at_10_per_μm_eV": 5.02, "direct_absorption_at_589_nm_per_μm": 0, "efficiency_of_an_ideal_solar_cell_0.5_μm_thick_by_direct_absorption_percent": 0.0}, "structure": {"cell": {"a": 5.655, "b": 8.423, "c": 17.878}, "sites": [["Cs", "4i", 0, 0, 0.2925], ["Rb", "2b", 0, 0.5, 0.5], ["Mg", "2d", 0.5, 0, 0.5], ["I", "2c", 0.5, 0.5, 0], ["I", "8l", 0, 0.2492, 0.116]], "relaxed_in": "r²SCAN+rVV10", "starting_structure": "a calculated one from the Alexandria database"}, "ground_state": {"method": "r²SCAN+rVV10", "program": "dft", "energy_above_hull_meV_per_atom": 60, "magnetic_order": "none"}, "notes_on_the_results": {"notes": ["Every transition is moved up by 0.43 eV, which makes the least direct gap 4.05 eV, as in HSE06. That is also its band gap, to within 0.02 eV.", "The transition across r²SCAN+rVV10's least direct gap, at Γ, is forbidden or nearly so: its Kane energy 2|p|²/m is under 0.01 eV. The first transition at that point whose mean Kane energy is 1 eV or more lies 0.11 eV higher.", "Some polarisation reaches 1 per μm at 4.17 eV, and at 4.63 eV all of them do, a spread of 0.46 eV. By axis, it is first reached at 4.63 eV along a, 4.17 eV along b and 4.41 eV along c.", "Up to 11 eV, the mean ε₂, smoothed by 0.1 eV, has a peak of 6.0 at 6.9 eV.", "Spin–orbit coupling, which is left out, narrows the least direct gap by 0.16 eV, and may move the onsets by as much."]}, "run_times": {"this_property": ["HSE06 single point with band energies (9 atoms, 16 k-points, bands at 3 k-points): 24 s on 16 vCPUs (Intel Xeon).", "r²SCAN+rVV10 single point with independent-particle optics (9 atoms, 48 k-points, 131 bands, k·p interpolation between the k-points): 1.8 min on 4 vCPUs (Intel Xeon).", "r²SCAN+rVV10 single point with independent-particle optics (9 atoms, 48 k-points, 1 k-point for the optics, 31 empty bands): 52 s on 4 vCPUs (Intel Xeon).", "Together these used 17 vCPU-minutes."]}}